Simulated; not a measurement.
{"formula": "IrIn3F", "space_group": "Cmmm", "property": "Mössbauer parameters", "of": {"nucleus": "193Ir"}, "method": {"name": "r²SCAN+rVV10", "program": "dft", "known_error": "These runs use's own PAW data, which differ from the ground state's."}, "notes": ["Spin–orbit coupling is left out, which can move the gradients at and beside Ir and In. In our tests it moved some heavy elements' by next to nothing, and Bi's in Bi₂Se₃ by over half."], "structure": {"cell": {"a": 10.19, "b": 10.235, "c": 5.072}, "sites": [["Ir", "4i", 0, 0.2494, 0], ["In", "2a", 0, 0, 0], ["In", "2b", 0.5, 0, 0], ["In", "4e", 0.25, 0.25, 0], ["In", "4j", 0, 0.3101, 0.5], ["F", "4h", 0.3732, 0, 0.5]], "relaxed_in": "r²SCAN+rVV10", "starting_structure": "a calculated one from the Open Quantum Materials Database"}, "values": {"sites": {"Ir": {"isomer_shift_mm_per_s": 0.25, "quadrupole_splitting_mm_per_s": 1.4, "Vzz_1e21_V_per_m2": 8.42, "asymmetry": 0.68, "Vzz_axis": "along c"}}}, "ground_state": {"method": "r²SCAN+rVV10", "program": "dft", "energy_above_hull_meV_per_atom": 131, "magnetic_order": "none"}, "notes_on_the_results": {"notes": ["The parameters are for atoms at rest. Velocities are for the γ ray of 73 keV. The splitting has the sign of eQVzz, for the ground level's tabulated quadrupole moment Q of +751 mb (Stone, IAEA, INDC(NDS)-0833, 2021).", "By Löwdin's projections in the DFT code, Ir's d orbitals hold 8.26 electrons, and dxy + dx²−y² − (dxz + dyz)/2 − dz² is −0.06, with z along the axis of Vzz. These counts move charge from anions to cations, so they compare only between sites with like neighbours, and to about 0.03 electron. A positive imbalance makes Vzz more positive, but uneven p orbitals, which aren't counted, often outweigh it.", "The isomer shift is against Ir metal, from the density at the nucleus by a straight line that is fitted to the measured shifts of 7 sites. So few sites make the known error itself unsure, and five of them are complex ions, which we calculated in salts of our own choice."]}, "run_times": {"this_property": ["r²SCAN+rVV10 single point with electric field gradients (10 atoms, 1,408 k-points): 95 s on 4 vCPUs (Intel Xeon).", "r²SCAN+rVV10 single point with electric field gradients on a coarser k-mesh as a check (10 atoms, 700 k-points): 69 s on 4 vCPUs (Intel Xeon).", "r²SCAN+rVV10 single point (10 atoms, 320 k-points): 13 s on 16 vCPUs (AMD EPYC).", "Together these used 14 vCPU-minutes."]}}